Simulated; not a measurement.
{"formula": "Li3LaSb2", "space_group": "P-3m1", "property": "band gap", "method": {"name": "HSE06, without phonons or spin–orbit coupling, but for the values that name the coupling", "program": "dft", "known_error": "In our tests on 27 semiconductors to which it gave under 1 eV, HSE06 missed the measured gap by 0.2 eV on average."}, "notes": ["The change that spin–orbit coupling makes to the gap is from HSE06 made self-consistent with it.", "The gap with the coupling is the one to compare with measurement.", "In our tests on 16 gaps under 4 eV, HSE06 with the coupling was 0.2 eV narrower than measured on average, and it can be 1 eV narrower in an ionic crystal."], "structure": {"cell": {"a": 4.639, "c": 7.482}, "sites": [["Li", "1a", 0, 0, 0], ["Li", "2d", "1/3", "2/3", 0.1412], ["La", "1b", 0, 0, 0.5], ["Sb", "2d", "1/3", "2/3", 0.7586]], "relaxed_in": "r²SCAN", "starting_structure": "a calculated one from the Materials Project"}, "values": {"band_gap_eV": 0.44, "gap_type": "indirect", "valence_top_at": "Γ", "conduction_bottom_at": "L", "least_direct_gap_eV": 1.14, "least_direct_gap_at": "L", "band_gap_with_spin_orbit_eV": 0.26, "least_direct_gap_with_spin_orbit_eV": 0.99}, "ground_state": {"method": "r²SCAN", "program": "dft", "energy_above_hull_meV_per_atom": 0, "band_gap_eV": 0.46, "band_gap_with_spin_orbit_eV": 0.32, "magnetic_order": "none"}, "run_times": {"this_property": ["HSE06 single point (6 atoms, 144 k-points): 6 s on 16 vCPUs (AMD EPYC).", "HSE06 single point with band energies (6 atoms, 36 k-points, bands at 1 k-point): 13 s on 16 vCPUs (Intel Xeon).", "HSE06+SOC single point with band energies (6 atoms, 36 k-points, bands at 1 k-point): 41 s on 16 vCPUs (Intel Xeon).", "Together these used 16 vCPU-minutes."]}}